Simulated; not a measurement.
{"formula": "AgHgBr3", "space_group": "Cmc2_1", "property": "orbital make-up of the electronic states", "method": {"name": "r²SCAN+rVV10, with Löwdin's projections of the states", "program": "our DFT code", "known_error": "In our tests on 61 crystals, our DFT code and VASP agreed within 0.05 eV on a centre and 1 point on a share nine times in ten, but another choice of orbitals often changes a share by 10 to 60% of itself, and typically moves a centre by 0.1 eV, or by 0.3 for an early metal's d and 0.7 for a metal's p."}, "notes": ["Our DFT code projects the states on free atoms' orbitals, made orthogonal by Löwdin's method, and our own script averages over energy, so counts and shares are approximate.", "A shell's centre is the mean energy of the middle 80% of its filled states, over all its element's atoms, and its marks are the means around their 10% and 90% points. Its count includes its share of the bonds, so a formally empty shell has one too.", "Energies are from the valence-band top, and states are counted down to −12 eV, or −17 for Hg 5d and Br 4p. A shell may have gaps between its marks, so its centre is a mean and needn't be a level. Weight in a distant band can pull a mark far out, and the centre too.", "The shares of the highest filled and the lowest empty state are means over any states that are degenerate with them. Those within 0.3 eV can differ, since a flatter band nearby can outweigh that state.", "These states are calculated without spin–orbit coupling, which would split Br 4p and Hg 5d.", "The remaining notes are on the crystal's structure and ground state.", "r²SCAN+rVV10 puts Cu's and Ag's filled d levels too high, so such a compound's gap is typically 1 to 2 eV too narrow, and can close."], "caution": "Some of these results are doubtful; see the notes after them.", "values": {"filled_shells": {"Ag 4d": {"electrons_per_atom": 9.9, "centre_eV": -2.24, "lower_mark_eV": -3.6, "upper_mark_eV": -0.7}, "Hg 5d": {"electrons_per_atom": 10.0, "centre_eV": -6.54, "lower_mark_eV": -6.9, "upper_mark_eV": -5.1}, "Br 4p": {"electrons_per_atom": 5.5, "centre_eV": -2.58, "lower_mark_eV": -4.8, "upper_mark_eV": -0.8}}, "shares_within_0.3_eV_of_the_valence_band_top_percent": {"Br 4p": 57, "Ag 4d": 41, "the rest": 1}, "shares_within_0.3_eV_of_the_conduction_band_bottom_percent": {"Br 4p": 36, "Hg 5d": 1, "Ag 4d": 1, "the rest": 62}, "shares_of_the_highest_filled_state_percent": {"Br 4p": 58, "Ag 4d": 40, "the rest": 1}, "shares_of_the_lowest_empty_state_percent": {"Br 4p": 32, "Hg 5d": 1, "Ag 4d": 1, "the rest": 66}}, "structure": {"cell": {"a": 4.252, "b": 19.818, "c": 6.909}, "sites": [["Ag", "4a", 0, 0.1624, 0], ["Hg", "4a", 0, 0.3701, -0.0358], ["Br", "4a", 0, 0.0647, 0.2932], ["Br", "4a", 0, 0.2665, 0.7268], ["Br", "4a", 0, 0.4056, 0.3169]], "relaxed_in": "r²SCAN+rVV10", "starting_structure": "a calculated one from the Alexandria database"}, "ground_state": {"method": "r²SCAN+rVV10", "program": "our DFT code", "energy_above_hull_meV_per_atom": 31, "magnetic_order": "none"}, "notes_on_the_results": {"notes": ["The rest of the states lies in shells that aren't named, such as most elements' outer s, or in no orbital, as between the atoms. At the conduction-band bottom it is so large that the named shells are a poor description. Most metals' empty p shells aren't projected on, so their neighbours' counts and shares take in part of that weight.", "The remaining notes are on the crystal's structure and ground state.", "The crystal's relaxation moved far from the starting structure."]}, "run_times": {"this_property": ["Our DFT code, r²SCAN+rVV10 single point with density of states (10 atoms, 144 k-points, 1,352-point k-mesh for the density of states): 28 s on 16 vCPUs (AMD EPYC)."]}}